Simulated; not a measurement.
{"material": "amorphous As₄₁Ge₂₈Se₃₁", "nominal_atomic_percent": {"As": 41.0, "Ge": 28.0, "Se": 31.0}, "how_its_cells_were_made": "A learned potential (a NEP) cooled 6 melts of about 100 atoms (starting temperature 1200 K) at 0.7 K/ps, under 0.3 GPa, and another, PET-MAD, annealed them. VASP, in r²SCAN+rVV10 without spin, then relaxed each glass's atoms and volume at 0 K. The melts were cooled under a load, which was chosen to bring six trial glasses near their measured densities. So fast a quench leaves more disorder than a real glass has, and the composition may really crystallise or unmix.", "cell": "Number 4 of 6. One cell's values scatter about the glass's.", "atoms_in_the_cell": {"As": 42, "Ge": 29, "Se": 32}, "structure": {"method": "A learned potential's quench, last relaxed in r²SCAN+rVV10 by our DFT code.", "cubic_cell_side_angstrom": 14.098, "positions_angstrom": {"As": [[1.32, 11.8, 8.82], [11.52, 1.37, 4.38], [4.63, 9.66, 8.38], [4.15, 8.55, 10.56], [13.83, 3.02, 10.01], [6.38, 8.41, 14.08], [12.08, 1.86, 12.31], [8.22, 9.92, 0.82], [9.61, 12.95, 9.17], [10.44, 3.65, 12.58], [6.85, 3.07, 1.46], [11.8, 1.13, 0.57], [3.36, 12.5, 6.18], [12.58, 12.64, 11.3], [7.23, 13.85, 0.83], [11.87, 9.49, 8.66], [12.18, 5.27, 7.5], [10.67, 5.45, 10.89], [7.44, 9.52, 8.25], [2.93, 0.07, 4.36], [1.97, 9.62, 7.91], [4.79, 2.9, 2.96], [5.62, 0.36, 7.33], [5.39, 11.24, 5.55], [9.05, 13.61, 13.28], [0.71, 13.71, 11.72], [0.28, 2.69, 12.41], [7.46, 11.78, 2.27], [7.83, 5.31, 2.24], [2.03, 10.48, 5.6], [11.81, 6.08, 3.6], [1.98, 5.45, 7.82], [0.5, 12.56, 0.1], [8.12, 1.27, 2.61], [7.13, 12.92, 6.08], [8.56, 5.54, 8.6], [12.42, 11.55, 13.56], [8.25, 8.61, 10.33], [10.85, 12.98, 0.76], [13.02, 8.84, 6.58], [2.63, 12.42, 10.81], [10.53, 4.03, 8.86]], "Ge": [[13.7, 11.02, 5.56], [10.97, 11.57, 7.65], [2.59, 10.14, 11.7], [7.28, 4.41, 10.35], [0.9, 11.35, 2.27], [13.12, 2.98, 6.85], [11.21, 5.27, 0.15], [14.0, 0.49, 1.43], [10.6, 5.56, 5.68], [7.59, 3.9, 7.05], [7.55, 1.68, 8.09], [7.53, 11.92, 8.34], [6.27, 9.15, 11.7], [10.21, 4.7, 2.26], [13.58, 10.74, 10.04], [2.97, 8.5, 1.41], [3.12, 12.54, 2.54], [0.01, 5.11, 12.56], [10.85, 8.93, 5.38], [4.16, 5.59, 13.31], [3.42, 2.01, 1.08], [10.38, 2.21, 2.33], [4.46, 5.73, 7.8], [8.39, 11.31, 12.89], [1.96, 4.13, 9.87], [7.98, 6.52, 14.07], [2.45, 1.26, 7.97], [12.7, 11.51, 3.28], [5.17, 11.25, 3.09]], "Se": [[4.82, 7.82, 6.78], [5.26, 5.67, 10.07], [2.09, 5.87, 11.64], [2.89, 6.12, 1.28], [6.24, 11.53, 11.96], [4.03, 3.09, 13.2], [9.66, 0.69, 7.56], [1.13, 2.49, 1.71], [0.41, 9.19, 11.66], [12.9, 3.27, 4.38], [5.25, 0.75, 3.97], [12.86, 12.83, 6.93], [3.58, 2.43, 9.75], [12.93, 6.21, 10.81], [5.67, 13.12, 9.35], [1.62, 3.41, 6.62], [13.5, 5.8, 0.62], [5.4, 4.26, 6.18], [10.94, 8.3, 3.08], [4.64, 8.89, 3.06], [9.83, 11.08, 5.57], [7.3, 2.04, 10.44], [9.23, 7.41, 6.27], [13.41, 13.92, 3.7], [10.18, 7.33, 13.64], [3.56, 10.18, 13.9], [3.55, 13.79, 0.49], [7.36, 4.61, 12.73], [9.14, 3.66, 5.25], [9.79, 10.27, 11.27], [0.76, 8.99, 2.03], [0.26, 0.76, 9.32]]}}, "density": {"method": "The volume that VASP's r²SCAN+rVV10 gave after the learned potential's quench.", "known_error": "It was about 4% under the measured density in 32 chalcogenide glasses and films.", "g_per_cm3": 4.61}, "thermal_conductivity": {"method": "Calculated by the harmonic theory of Allen and Feldman, in r²SCAN+rVV10 without spin, by our plane-wave PAW DFT code. That relaxed the cell's atoms again at its volume, to 0.003 eV/Å, and found its force constants by perturbation theory, at 300 eV and Γ. They were interpolated to 4×4×4 wavevectors. The long-ranged forces of the Born charges are left out in this cell, where the filled and empty levels at that k-point, which may be a defect's, lie within 0.5 eV, and the levels there are smeared by 0.05 eV. A mode's diffusivity sums its couplings to the others by the heat flux, and we gave that sum's delta function a Gaussian's standard deviation of 0.45 meV, which is four spacings of the lower half of the modes. The modes have Bose–Einstein statistics, and the structure is frozen at every temperature. Anharmonicity, the long free paths of sound waves, any electrons' heat and a film's interfaces are left out.", "known_error": "It usually reads low, and it failed its check on changes. For about 35 chalcogenide glasses and films at room temperature, it gave a median of about 0.75 of the measured value, and 0.6 to 1.15 for eight in ten. Most bulk selenides read about 0.7, as did Ge₂Sb₂Te₅, the best-measured film, while one laboratory's films and two Te-rich glasses mostly read high. It followed the changes among bulk Ge–Ga–Se glasses, but among like tellurides it did worse than assuming none. Other temperatures are unchecked, and many such glasses soften or crystallise below 600 K.", "at_300_k_w_per_m_k": 0.175, "along_x_y_and_z_at_300_k_w_per_m_k": [0.197, 0.17, 0.159], "by_temperature_w_per_m_k": {"100 K": 0.156, "150 K": 0.167, "200 K": 0.172, "250 K": 0.174, "300 K": 0.175, "400 K": 0.177, "500 K": 0.177, "600 K": 0.178}}, "run_times": ["r²SCAN+rVV10 relaxation, perturbation theory and Allen–Feldman sums in our DFT code (103 atoms): 1,121 s on 16 vCPUs (AMD EPYC)."]}